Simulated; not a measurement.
{"series": "The cleavage of fcc crystals on (1 0 0)", "what_changes": "the crystal", "about": "These values are gathered from the members' own records, and the series may have further members that aren't given here. A pair of members is compared in the methods that have both. The methods disagree on it if two put it in opposite orders, each by more than any stated margin, and it's otherwise too close to tell if one is within that margin. Signs are counted likewise. A percentage is null where the mean size is within the margin. Agreement between methods doesn't show that they're right.", "quantities": [{"quantity": "the lowest relaxed work of separation, in J/m²", "methods_and_checks": [{"for": ["Al", "Cu", "Ru", "Rh", "Ag", "Ir", "Pt", "Au", "Pb"], "about": "The work of separation is the energy to part the crystal at a cut, per unit area, and so is the sum of the two new faces' energies. The rigid one moves the two sides apart with no atom relaxed, and the traction is its slope with the opening. r²SCAN relaxed a member in VASP 6.6.1 (a patched build), and any other functional is a single point on its structures, strained to its own lattice but for HSE06 and r²SCAN+rVV10. The main method missed its check against published measurements, most of them taken from abstracts or at second hand: Griffith's toughness was off by 64% (1.3 MPa√m) at the median of 12 measured planes of metallic crystals, and too low in 9, as plastic flow adds to the real one, and the order was right in 60% of the pairs whose measurements differ by over 30%. The plane of lowest toughness was one that is seen to cleave most readily in 36 of 47 crystals."}, {"for": ["Co"], "about": "The work of separation is the energy to part the crystal at a cut, per unit area, and so is the sum of the two new faces' energies. The rigid one moves the two sides apart with no atom relaxed, and the traction is its slope with the opening. PBEsol relaxed a member in VASP 6.6.1 (a patched build), and any other functional is a single point on its structures, strained to its own lattice but for HSE06 and r²SCAN+rVV10. The main method missed its check against published measurements, most of them taken from abstracts or at second hand: Griffith's toughness was off by 64% (1.3 MPa√m) at the median of 12 measured planes of metallic crystals, and too low in 9, as plastic flow adds to the real one, and the order was right in 60% of the pairs whose measurements differ by over 30%. The plane of lowest toughness was one that is seen to cleave most readily in 36 of 47 crystals."}], "members": [{"member": "Al", "r2SCAN": 2.17, "PBEsol": 2.19, "RPBE": 1.728, "r2SCAN+rVV10": 2.48}, {"member": "Co", "PBEsol": 5.92, "r2SCAN": 4.94, "RPBE": 4.44, "r2SCAN+rVV10": 5.62}, {"member": "Cu", "r2SCAN": 3.49, "PBEsol": 3.65, "RPBE": 2.49, "r2SCAN+rVV10": 4.08}, {"member": "Ru", "note": "From either of two starts, a single point for PBEsol's value kept under half the moments of the state that it repeats, so it may be another magnetic state's. From either of two starts, a single point for RPBE's value kept under half the moments of the state that it repeats, so it may be another magnetic state's. r²SCAN gave the host's atoms at the faces moments of up to 0.91 μB, though the crystal isn't a magnet. It tends to overstate metals' magnetism.", "r2SCAN": 6.5, "PBEsol": 6.9, "RPBE": 5.52, "r2SCAN+rVV10": 7.3}, {"member": "Rh", "r2SCAN": 5.31, "PBEsol": 5.69, "RPBE": 4.3, "r2SCAN+rVV10": 6.1}, {"member": "Ag", "r2SCAN": 2.02, "PBEsol": 2.25, "RPBE": 1.251, "r2SCAN+rVV10": 2.55}, {"member": "Ir", "r2SCAN": 6.35, "PBEsol": 6.65, "RPBE": 5.31, "r2SCAN+rVV10": 7.21}, {"member": "Pt", "note": "r²SCAN gives the unstrained Pt moments of up to 0.41 μB, which lower it by 3 meV an atom. It isn't a ferromagnet, so that was taken as the functional's error, and its own atoms were given no moments.", "r2SCAN": 4.16, "PBEsol": 4.52, "RPBE": 3.25, "r2SCAN+rVV10": 4.95}, {"member": "Au", "r2SCAN": 2.1, "PBEsol": 2.37, "RPBE": 1.327, "r2SCAN+rVV10": 2.75}, {"member": "Pb", "r2SCAN": 0.713, "PBEsol": 0.906, "RPBE": 0.486, "r2SCAN+rVV10": 1.03}], "agreement": {"margin": 0.03, "all methods": {"on_each_member's_sign": {"agree": 10, "disagree": 0}, "on_each_pair's_order": {"agree": 42, "disagree": 3}}, "PBEsol against r2SCAN": {"on_each_member's_sign": {"agree": 10, "disagree": 0}, "on_each_pair's_order": {"agree": 42, "disagree": 3}, "mean_difference": 0.329, "mean_absolute_difference_as_percent_of_the_mean_size": 8.7, "mean_absolute_difference_in_changes_between_members_as_percent_of_their_mean_size": 10.9}, "RPBE against r2SCAN": {"on_each_member's_sign": {"agree": 10, "disagree": 0}, "on_each_pair's_order": {"agree": 44, "disagree": 1}, "mean_difference": -0.765, "mean_absolute_difference_as_percent_of_the_mean_size": 20.3, "mean_absolute_difference_in_changes_between_members_as_percent_of_their_mean_size": 13.6}, "r2SCAN+rVV10 against r2SCAN": {"on_each_member's_sign": {"agree": 10, "disagree": 0}, "on_each_pair's_order": {"agree": 43, "disagree": 2}, "mean_difference": 0.632, "mean_absolute_difference_as_percent_of_the_mean_size": 16.7, "mean_absolute_difference_in_changes_between_members_as_percent_of_their_mean_size": 9.6}}}, {"quantity": "the rigid work of separation, in J/m²", "methods_and_checks": [{"for": ["Al", "Cu", "Ru", "Rh", "Ag", "Ir", "Pt", "Au", "Pb"], "about": "The work of separation is the energy to part the crystal at a cut, per unit area, and so is the sum of the two new faces' energies. The rigid one moves the two sides apart with no atom relaxed, and the traction is its slope with the opening. r²SCAN relaxed a member in VASP 6.6.1 (a patched build), and any other functional is a single point on its structures, strained to its own lattice but for HSE06 and r²SCAN+rVV10. The main method missed its check against published measurements, most of them taken from abstracts or at second hand: Griffith's toughness was off by 64% (1.3 MPa√m) at the median of 12 measured planes of metallic crystals, and too low in 9, as plastic flow adds to the real one, and the order was right in 60% of the pairs whose measurements differ by over 30%. The plane of lowest toughness was one that is seen to cleave most readily in 36 of 47 crystals."}, {"for": ["Co"], "about": "The work of separation is the energy to part the crystal at a cut, per unit area, and so is the sum of the two new faces' energies. The rigid one moves the two sides apart with no atom relaxed, and the traction is its slope with the opening. PBEsol relaxed a member in VASP 6.6.1 (a patched build), and any other functional is a single point on its structures, strained to its own lattice but for HSE06 and r²SCAN+rVV10. The main method missed its check against published measurements, most of them taken from abstracts or at second hand: Griffith's toughness was off by 64% (1.3 MPa√m) at the median of 12 measured planes of metallic crystals, and too low in 9, as plastic flow adds to the real one, and the order was right in 60% of the pairs whose measurements differ by over 30%. The plane of lowest toughness was one that is seen to cleave most readily in 36 of 47 crystals."}], "members": [{"member": "Al", "r2SCAN": 2.18, "PBEsol": 2.19, "RPBE": 1.729, "r2SCAN+rVV10": 2.48}, {"member": "Co", "PBEsol": 5.99, "r2SCAN": 4.98, "RPBE": 4.5, "r2SCAN+rVV10": 5.67}, {"member": "Cu", "r2SCAN": 3.52, "PBEsol": 3.68, "RPBE": 2.51, "r2SCAN+rVV10": 4.12}, {"member": "Ru", "note": "From either of two starts, a single point for PBEsol's value kept under half the moments of the state that it repeats, so it may be another magnetic state's. From either of two starts, a single point for RPBE's value kept under half the moments of the state that it repeats, so it may be another magnetic state's. r²SCAN gave the host's atoms at the faces moments of up to 0.91 μB, though the crystal isn't a magnet. It tends to overstate metals' magnetism.", "r2SCAN": 6.77, "PBEsol": 7.17, "RPBE": 5.78, "r2SCAN+rVV10": 7.6}, {"member": "Rh", "r2SCAN": 5.44, "PBEsol": 5.82, "RPBE": 4.41, "r2SCAN+rVV10": 6.25}, {"member": "Ag", "r2SCAN": 2.03, "PBEsol": 2.25, "RPBE": 1.256, "r2SCAN+rVV10": 2.57}, {"member": "Ir", "r2SCAN": 6.64, "PBEsol": 6.91, "RPBE": 5.55, "r2SCAN+rVV10": 7.52}, {"member": "Pt", "note": "r²SCAN gives the unstrained Pt moments of up to 0.41 μB, which lower it by 3 meV an atom. It isn't a ferromagnet, so that was taken as the functional's error, and its own atoms were given no moments.", "r2SCAN": 4.21, "PBEsol": 4.57, "RPBE": 3.29, "r2SCAN+rVV10": 5.02}, {"member": "Au", "r2SCAN": 2.11, "PBEsol": 2.38, "RPBE": 1.332, "r2SCAN+rVV10": 2.78}, {"member": "Pb", "r2SCAN": 0.807, "PBEsol": 0.952, "RPBE": 0.56, "r2SCAN+rVV10": 1.126}], "agreement": {"margin": 0.03, "all methods": {"on_each_member's_sign": {"agree": 10, "disagree": 0}, "on_each_pair's_order": {"agree": 42, "disagree": 3}}, "PBEsol against r2SCAN": {"on_each_member's_sign": {"agree": 10, "disagree": 0}, "on_each_pair's_order": {"agree": 42, "disagree": 3}, "mean_difference": 0.323, "mean_absolute_difference_as_percent_of_the_mean_size": 8.3, "mean_absolute_difference_in_changes_between_members_as_percent_of_their_mean_size": 11.0}, "RPBE against r2SCAN": {"on_each_member's_sign": {"agree": 10, "disagree": 0}, "on_each_pair's_order": {"agree": 44, "disagree": 1}, "mean_difference": -0.777, "mean_absolute_difference_as_percent_of_the_mean_size": 20.1, "mean_absolute_difference_in_changes_between_members_as_percent_of_their_mean_size": 13.5}, "r2SCAN+rVV10 against r2SCAN": {"on_each_member's_sign": {"agree": 10, "disagree": 0}, "on_each_pair's_order": {"agree": 43, "disagree": 2}, "mean_difference": 0.645, "mean_absolute_difference_as_percent_of_the_mean_size": 16.7, "mean_absolute_difference_in_changes_between_members_as_percent_of_their_mean_size": 9.7}}}, {"quantity": "the peak of the rigid traction, in GPa", "methods_and_checks": [{"for": ["Al", "Cu", "Ru", "Rh", "Ag", "Ir", "Pt", "Au", "Pb"], "about": "The work of separation is the energy to part the crystal at a cut, per unit area, and so is the sum of the two new faces' energies. The rigid one moves the two sides apart with no atom relaxed, and the traction is its slope with the opening. r²SCAN relaxed a member in VASP 6.6.1 (a patched build), and any other functional is a single point on its structures, strained to its own lattice but for HSE06 and r²SCAN+rVV10. The main method missed its check against published measurements, most of them taken from abstracts or at second hand: Griffith's toughness was off by 64% (1.3 MPa√m) at the median of 12 measured planes of metallic crystals, and too low in 9, as plastic flow adds to the real one, and the order was right in 60% of the pairs whose measurements differ by over 30%. The plane of lowest toughness was one that is seen to cleave most readily in 36 of 47 crystals."}, {"for": ["Co"], "about": "The work of separation is the energy to part the crystal at a cut, per unit area, and so is the sum of the two new faces' energies. The rigid one moves the two sides apart with no atom relaxed, and the traction is its slope with the opening. PBEsol relaxed a member in VASP 6.6.1 (a patched build), and any other functional is a single point on its structures, strained to its own lattice but for HSE06 and r²SCAN+rVV10. The main method missed its check against published measurements, most of them taken from abstracts or at second hand: Griffith's toughness was off by 64% (1.3 MPa√m) at the median of 12 measured planes of metallic crystals, and too low in 9, as plastic flow adds to the real one, and the order was right in 60% of the pairs whose measurements differ by over 30%. The plane of lowest toughness was one that is seen to cleave most readily in 36 of 47 crystals."}], "members": [{"member": "Al", "r2SCAN": 16.0, "PBEsol": 13.8, "RPBE": 12.3, "r2SCAN+rVV10": 16.3}, {"member": "Co", "PBEsol": 39.0, "r2SCAN": 34.4, "RPBE": 30.6, "r2SCAN+rVV10": 36.4}, {"member": "Cu", "r2SCAN": 23.6, "PBEsol": 24.9, "RPBE": 18.1, "r2SCAN+rVV10": 25.3}, {"member": "Ru", "note": "From either of two starts, a single point for PBEsol's value kept under half the moments of the state that it repeats, so it may be another magnetic state's. From either of two starts, a single point for RPBE's value kept under half the moments of the state that it repeats, so it may be another magnetic state's. r²SCAN gave the host's atoms at the faces moments of up to 0.91 μB, though the crystal isn't a magnet. It tends to overstate metals' magnetism.", "r2SCAN": 43.5, "PBEsol": 46.1, "RPBE": 38.2, "r2SCAN+rVV10": 45.9}, {"member": "Rh", "r2SCAN": 36.5, "PBEsol": 39.4, "RPBE": 31.1, "r2SCAN+rVV10": 39.0}, {"member": "Ag", "r2SCAN": 12.5, "PBEsol": 14.9, "RPBE": 8.89, "r2SCAN+rVV10": 14.3}, {"member": "Ir", "r2SCAN": 48.5, "PBEsol": 50.1, "RPBE": 42.3, "r2SCAN+rVV10": 51.0}, {"member": "Pt", "note": "r²SCAN gives the unstrained Pt moments of up to 0.41 μB, which lower it by 3 meV an atom. It isn't a ferromagnet, so that was taken as the functional's error, and its own atoms were given no moments.", "r2SCAN": 30.0, "PBEsol": 33.4, "RPBE": 25.8, "r2SCAN+rVV10": 32.5}, {"member": "Au", "r2SCAN": 14.7, "PBEsol": 17.6, "RPBE": 11.2, "r2SCAN+rVV10": 16.9}, {"member": "Pb", "r2SCAN": 4.41, "PBEsol": 5.52, "RPBE": 3.68, "r2SCAN+rVV10": 5.27}], "agreement": {"margin": 0.3, "all methods": {"on_each_member's_sign": {"agree": 10, "disagree": 0}, "on_each_pair's_order": {"agree": 43, "disagree": 2}}, "PBEsol against r2SCAN": {"on_each_member's_sign": {"agree": 10, "disagree": 0}, "on_each_pair's_order": {"agree": 43, "disagree": 2}, "mean_difference": 2.06, "mean_absolute_difference_as_percent_of_the_mean_size": 9.5, "mean_absolute_difference_in_changes_between_members_as_percent_of_their_mean_size": 11.4}, "RPBE against r2SCAN": {"on_each_member's_sign": {"agree": 10, "disagree": 0}, "on_each_pair's_order": {"agree": 45, "disagree": 0}, "mean_difference": -4.19, "mean_absolute_difference_as_percent_of_the_mean_size": 15.9, "mean_absolute_difference_in_changes_between_members_as_percent_of_their_mean_size": 9.9}, "r2SCAN+rVV10 against r2SCAN": {"on_each_member's_sign": {"agree": 10, "disagree": 0}, "on_each_pair's_order": {"agree": 44, "disagree": 1}, "mean_difference": 1.88, "mean_absolute_difference_as_percent_of_the_mean_size": 7.1, "mean_absolute_difference_in_changes_between_members_as_percent_of_their_mean_size": 4.8}}}, {"quantity": "Griffith's toughness at its least, in MPa√m", "methods_and_checks": [{"for": ["Al", "Cu", "Ru", "Rh", "Ag", "Ir", "Pt", "Au", "Pb"], "about": "The work of separation is the energy to part the crystal at a cut, per unit area, and so is the sum of the two new faces' energies. The rigid one moves the two sides apart with no atom relaxed, and the traction is its slope with the opening. r²SCAN relaxed a member in VASP 6.6.1 (a patched build), and any other functional is a single point on its structures, strained to its own lattice but for HSE06 and r²SCAN+rVV10. The main method missed its check against published measurements, most of them taken from abstracts or at second hand: Griffith's toughness was off by 64% (1.3 MPa√m) at the median of 12 measured planes of metallic crystals, and too low in 9, as plastic flow adds to the real one, and the order was right in 60% of the pairs whose measurements differ by over 30%. The plane of lowest toughness was one that is seen to cleave most readily in 36 of 47 crystals."}, {"for": ["Co"], "about": "The work of separation is the energy to part the crystal at a cut, per unit area, and so is the sum of the two new faces' energies. The rigid one moves the two sides apart with no atom relaxed, and the traction is its slope with the opening. PBEsol relaxed a member in VASP 6.6.1 (a patched build), and any other functional is a single point on its structures, strained to its own lattice but for HSE06 and r²SCAN+rVV10. The main method missed its check against published measurements, most of them taken from abstracts or at second hand: Griffith's toughness was off by 64% (1.3 MPa√m) at the median of 12 measured planes of metallic crystals, and too low in 9, as plastic flow adds to the real one, and the order was right in 60% of the pairs whose measurements differ by over 30%. The plane of lowest toughness was one that is seen to cleave most readily in 36 of 47 crystals."}], "members": [{"member": "Al", "r2SCAN": 0.51}, {"member": "Co", "PBEsol": 1.36}, {"member": "Cu", "r2SCAN": 0.73}, {"member": "Ru", "note": "From either of two starts, a single point for PBEsol's value kept under half the moments of the state that it repeats, so it may be another magnetic state's. From either of two starts, a single point for RPBE's value kept under half the moments of the state that it repeats, so it may be another magnetic state's. r²SCAN gave the host's atoms at the faces moments of up to 0.91 μB, though the crystal isn't a magnet. It tends to overstate metals' magnetism.", "r2SCAN": 1.77}, {"member": "Rh", "r2SCAN": 1.5}, {"member": "Ag", "r2SCAN": 0.397}, {"member": "Ir", "r2SCAN": 1.96}, {"member": "Pt", "note": "r²SCAN gives the unstrained Pt moments of up to 0.41 μB, which lower it by 3 meV an atom. It isn't a ferromagnet, so that was taken as the functional's error, and its own atoms were given no moments.", "r2SCAN": 0.82}, {"member": "Au", "r2SCAN": 0.342}, {"member": "Pb", "r2SCAN": 0.15}]}]}